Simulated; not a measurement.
{"formula": "Ca3Ni2Zn2P4", "space_group": "P-3m1", "property": "electric field gradients and quadrupole couplings", "method": {"name": "r²SCAN", "program": "dft", "known_error": "In our tests on 74 crystals, none a known magnet or with a U, 83 quadrupole couplings lay typically 10% from the measured ones, but small ones can be far off, and in four salts with nearly degenerate d orbitals Fe's Mössbauer splittings were mostly 1.6 to 3 times too large."}, "notes": ["The gradients are for atoms at rest. Vzz is the tensor's principal value of largest size. A coupling is the size of eQVzz/h, for the isotope's tabulated quadrupole moment Q (Stone, IAEA, INDC(NDS)-0833, 2021). A site's number counts its element's sites in the structure's order."], "caution": "Some of these results are doubtful; see the notes after them.", "values": {"sites": {"Ca1": {"Vzz_1e21_V_per_m2": -1.2, "asymmetry": 0.0, "isotope": "43Ca", "quadrupole_coupling_size_MHz": 1.18, "highest_NQR_line_MHz": 0.253}, "Ca2": {"Vzz_1e21_V_per_m2": -0.8, "asymmetry": 0.0, "isotope": "43Ca", "quadrupole_coupling_size_MHz": 0.792, "highest_NQR_line_MHz": 0.17}, "Ni": {"Vzz_1e21_V_per_m2": null}, "Zn": {"Vzz_1e21_V_per_m2": 2.92, "asymmetry": 0.0, "Vzz_axis": "along c (towards a neighbouring P)", "isotope": "67Zn", "quadrupole_coupling_size_MHz": 8.61, "highest_NQR_line_MHz": 2.58}, "P1": {"Vzz_1e21_V_per_m2": 0.7, "asymmetry": 0.0}, "P2": {"Vzz_1e21_V_per_m2": null}}}, "structure": {"cell": {"a": 3.902, "c": 15.189}, "sites": [["Ca", "1a", 0, 0, 0], ["Ca", "2c", 0, 0, 0.272], ["Ni", "2d", "1/3", "2/3", 0.1362], ["Zn", "2d", "1/3", "2/3", 0.5592], ["P", "2d", "1/3", "2/3", 0.3924], ["P", "2d", "1/3", "2/3", 0.8633]], "relaxed_in": "r²SCAN", "starting_structure": "a calculated one, made by putting other elements into a structure from the Materials Project or the Crystallography Open Database and relaxing it with the learned potential PET-OMat"}, "ground_state": {"method": "r²SCAN", "program": "dft", "energy_above_hull_meV_per_atom": 38, "magnetic_order": "ferromagnetic", "kind_of_order_is_decided_in_this_method": false}, "notes_on_the_results": {"notes": ["The run for the nuclei lost most of the crystal's weak moments, so its values aren't those of the magnetic state.", "In 10²¹ V/m², Vzz comes out as −0.02 (asymmetry 0.00) at Ni and −0.55 (asymmetry 0.00) at P2. That isn't given as a value, since it changes much with the k-points.", "At Ca1, Ca2 and P1, a coarser mesh of k-points may change the gradient by up to a quarter, or by 0.04 × 10²¹ V/m² where it is small.", "The remaining notes are on the crystal's structure and ground state.", "The magnetic order is undecided, since the lowest states are too close to rank with confidence. DFT often gives a metal weak moments that the real one lacks, so this one's may not be real."]}, "run_times": {"this_property": ["r²SCAN single point with electric field gradients, 2 runs (11 atoms, spin-polarised): 36 s (676 k-points) and 99 s (1,152 k-points) on 16 vCPUs (AMD EPYC)."]}}